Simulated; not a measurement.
{"material": "amorphous SiO₂/largely crystalline HfO₂ with an oxide layer of 50% Al and 50% Ga", "family": "dipole layers between amorphous silica and largely crystalline hafnia", "design": {"dopant": "Ga", "codopant": "Al", "share": 50}, "added_cations_1e14_per_cm2": {"Al": 3.63, "Ga": 3.63}, "method": "Learned potentials made this structure. NEP89 quenched the two films, and PET-MAD relaxed them, and then, with every mass set to 25 u, melted the middle of the stack at 5000 K, held it at 3200 K for 4.5 ps, cooled it to 1400 K in 9 ps and then to 100 K, and relaxed it. r²SCAN at 500 eV (PAW, Γ point, dipole correction) then relaxed it for up to 12 steps, towards 0.12 eV/Å. Atoms tagged 0 stayed where the potentials put them, and those tagged 2 moved as one body. The undoped stacks' and crystalline oxides' values were calculated beforehand in the DFT code, with the same PAW files. A threshold shift is the vacuum step of a blank, which is the same stack with a layer of HfO₂, less this stack's.", "check_against_measurements": "This method missed its check: for six elements, differences between mean shifts were 0.32 V off, where 0.25 was allowed and predicting no change gives 0.44. That supports a large change's direction, and not its size. The other quantities are unchecked. Measured with Al alone, in other stacks: +40 mV for each 10¹⁴/cm² (Suarez-Segovia et al., IEEE Electron Device Letters), and +0.12 V for 0.56 nm of its oxide (Zheng et al., IEEE Transactions on Electron Devices, 2022). No measured shift was compared for Ga.", "limits": "There is no silicon channel, gate metal or fixed charge, and the layer was put at the interface by hand. The potentials have no explicit long-range electrostatics. PET-MAD's energies favour large dipoles more than r²SCAN's do, so it probably exaggerates differences between layers. The slab's free faces can set its gap. The melt's height is fixed by an assumed volume for each oxide, which the added thickness mostly repeats.", "note": "This is one small glass. Its step scatters from glass to glass by 0.6 to 1.2 V, depending on the layer, so only the mean of many is a prediction. A state's shares are as the DFT code divides it among the atoms, and another division would give other shares.", "zero_of_the_shifts": "The blank only adds HfO₂ to HfO₂, which should shift nothing, yet its vacuum step lies 0.26 ± 0.05 V from that of the stack with no layer, for an unknown cause. So the zero of these shifts is unsure by about that much, and those from the blank were mostly more negative than the measured ones.", "threshold_shift_of_all_cells_V": {"mean": 0.173, "standard_error": 0.076, "cells": 128, "mean_from_the_stack_with_no_layer": 0.437}, "r2SCAN": {"vacuum_step_hafnia_less_silica_eV": -2.199, "slab_gap_eV": 3.727, "highest_filled_state_shares": {"O": 0.94, "Si": 0.02, "Hf": 0.0, "Al": 0.0, "Ga": 0.04}, "lowest_empty_state_shares": {"O": 0.43, "Si": 0.01, "Hf": 0.52, "Al": 0.01, "Ga": 0.04}, "threshold_shift_V": 1.652, "largest_force_left_eV_per_angstrom": 0.092, "dopants": {"Al": {"effective_coordination_number": 4.13, "oxygen_bond_angstrom": 1.798, "share_of_its_oxygens_on_Si": 0.44, "share_of_its_oxygens_on_Hf": 0.56}, "Ga": {"effective_coordination_number": 3.81, "oxygen_bond_angstrom": 1.858, "share_of_its_oxygens_on_Si": 0.5, "share_of_its_oxygens_on_Hf": 0.43}}, "Si_O_Si_bridges": 41, "oxygens_on_one_Si": 14, "O_O_bonds": 0}, "structure_from_the_learned_potentials": {"cell_angstrom": [10.5, 10.5, 28.0], "elements": "O O Si Si O O O O O Si O O O Si Si Si O O Si O Si O O Si O Si O Si O O O O O O O Si Si O Si O Si Si Si O O O Si Si O Si O O O O Si O O Si O O O O O O Si O O O O O Si O Hf O O O O Hf Hf Hf O O O O O Hf O Hf O Hf O O O O Hf Hf O O Hf O O O Hf Hf Hf O O O O Hf O O Hf O O Hf Hf O O O O O O O O Hf O Hf O O O O Hf O O O Hf Hf O Hf O O Hf O Al O Al O O O Ga O O Ga O Al O Ga O Ga O O Al O", "tags": "01011100010100111110101100111011011000000010000101000001101110110101001122121222111121212111222212121112122211222112112212211112111212212221121211111111111111111111", "positions_angstrom": [[4.548, 9.423, 6.117], [9.956, 3.481, 9.142], [1.286, 8.733, 8.726], [0.528, 2.387, 9.682], [4.556, 4.686, 14.864], [3.358, 0.721, 10.237], [8.358, 1.677, 8.288], [8.595, 7.397, 7.581], [8.01, 4.345, 7.393], [5.134, 6.764, 9.897], [7.079, 8.586, 5.628], [10.38, 1.248, 10.663], [4.397, 6.359, 8.504], [4.321, 5.8, 7.008], [3.834, 8.043, 12.25], [3.183, 0.401, 11.807], [6.221, 7.977, 9.744], [0.467, 8.64, 14.56], [8.836, 4.26, 14.111], [0.946, 1.65, 8.27], [9.355, 7.23, 9.034], [2.76, 8.645, 8.039], [5.852, 1.326, 9.49], [2.971, 4.659, 14.525], [8.089, 6.135, 5.402], [7.242, 4.876, 6.048], [7.101, 10.032, 11.231], [4.339, 1.878, 9.598], [1.635, 10.462, 12.348], [6.336, 0.711, 5.146], [3.915, 7.324, 10.815], [5.907, 5.568, 10.62], [6.229, 2.314, 7.185], [4.98, 7.484, 13.242], [2.79, 4.28, 12.9], [0.662, 1.818, 6.659], [0.393, 9.435, 6.052], [3.767, 2.085, 8.12], [6.037, 2.273, 5.587], [2.039, 2.406, 6.083], [8.977, 3.139, 7.857], [6.831, 1.205, 8.186], [0.271, 10.318, 11.314], [0.237, 0.528, 5.753], [6.647, 10.227, 7.565], [4.456, 2.57, 5.447], [3.451, 2.866, 6.702], [7.373, 8.539, 10.748], [1.895, 8.942, 5.61], [2.938, 3.187, 11.7], [9.952, 2.892, 6.574], [6.951, 3.549, 5.076], [3.434, 4.455, 6.984], [9.718, 8.455, 5.458], [8.378, 7.651, 5.994], [4.181, 3.174, 10.607], [1.633, 3.094, 10.686], [3.227, 8.516, 6.465], [8.805, 8.463, 9.974], [9.99, 3.13, 14.176], [3.277, 1.822, 12.573], [3.613, 6.975, 6.138], [6.874, 6.688, 14.752], [7.401, 7.65, 12.19], [6.135, 9.835, 6.067], [7.484, 3.252, 10.348], [0.512, 7.299, 8.903], [0.974, 0.739, 15.384], [0.296, 9.447, 7.665], [5.799, 5.492, 6.442], [6.53, 7.755, 13.588], [1.066, 9.457, 10.171], [1.548, 0.13, 21.394], [5.382, 8.884, 20.915], [1.393, 7.244, 19.317], [0.179, 0.134, 22.867], [6.655, 8.91, 17.113], [9.385, 1.88, 22.495], [1.547, 7.13, 21.393], [9.385, 8.878, 22.497], [4.138, 9.676, 12.165], [7.32, 1.503, 13.269], [3.288, 5.264, 17.538], [9.302, 7.233, 18.892], [5.428, 7.133, 22.873], [10.04, 9.909, 15.934], [8.239, 0.13, 22.923], [5.06, 5.183, 18.729], [2.66, 1.88, 21.111], [10.232, 5.259, 18.788], [6.231, 0.069, 19.288], [8.442, 0.309, 15.355], [0.18, 7.133, 22.868], [8.239, 3.631, 22.922], [4.132, 8.879, 22.498], [6.796, 7.13, 21.399], [6.112, 5.683, 17.078], [0.132, 5.386, 20.91], [2.603, 7.143, 17.774], [7.908, 1.88, 21.111], [7.125, 1.923, 17.174], [10.122, 2.625, 16.79], [6.615, 0.053, 15.988], [1.547, 3.63, 21.394], [5.38, 8.741, 18.811], [8.239, 7.129, 22.924], [5.428, 0.132, 22.872], [7.908, 5.381, 21.11], [6.664, 7.18, 19.187], [5.701, 1.937, 18.637], [7.91, 8.88, 21.111], [5.428, 3.632, 22.874], [4.132, 5.38, 22.5], [4.818, 0.771, 16.894], [9.326, 3.377, 18.966], [4.132, 1.879, 22.5], [7.829, 7.03, 17.443], [9.576, 5.682, 14.363], [0.133, 8.884, 20.911], [5.382, 5.385, 20.916], [1.368, 3.765, 19.012], [0.179, 3.632, 22.866], [2.987, 3.631, 22.922], [9.274, 7.973, 16.343], [1.253, 0.082, 19.362], [0.284, 1.869, 18.656], [4.195, 3.24, 18.393], [6.797, 0.129, 21.4], [3.747, 8.938, 17.619], [8.69, 5.207, 17.399], [6.512, 3.702, 19.263], [2.987, 0.13, 22.922], [0.318, 6.758, 15.333], [0.132, 1.885, 20.909], [2.661, 8.88, 21.107], [9.71, 0.004, 17.908], [9.384, 5.38, 22.496], [6.796, 3.631, 21.399], [5.381, 1.886, 20.916], [2.847, 0.033, 16.655], [1.295, 8.892, 17.134], [2.986, 7.13, 22.921], [0.087, 8.91, 18.843], [2.66, 5.38, 21.109], [0.634, 2.5, 15.349], [2.155, 6.03, 14.865], [1.897, 9.281, 13.795], [6.774, 9.32, 14.139], [2.377, 7.916, 12.85], [2.188, 3.513, 15.541], [8.398, 3.325, 17.163], [2.07, 1.804, 17.529], [4.145, 7.02, 19.098], [7.491, 2.634, 11.967], [7.622, 4.044, 15.264], [2.62, 3.553, 17.583], [8.05, 4.32, 12.662], [7.892, 10.332, 12.847], [0.78, 6.014, 17.173], [7.623, 5.032, 10.663], [3.136, 9.861, 14.882], [8.911, 5.91, 9.816], [6.154, 5.181, 15.356], [9.654, 9.903, 12.38]]}, "structure_after_r2SCAN": {"cell_angstrom": [10.5, 10.5, 28.0], "elements": "O O Si Si O O O O O Si O O O Si Si Si O O Si O Si O O Si O Si O Si O O O O O O O Si Si O Si O Si Si Si O O O Si Si O Si O O O O Si O O Si O O O O O O Si O O O O O Si O Hf O O O O Hf Hf Hf O O O O O Hf O Hf O Hf O O O O Hf Hf O O Hf O O O Hf Hf Hf O O O O Hf O O Hf O O Hf Hf O O O O O O O O Hf O Hf O O O O Hf O O O Hf Hf O Hf O O Hf O Al O Al O O O Ga O O Ga O Al O Ga O Ga O O Al O", "tags": "01011100010100111110101100111011011000000010000101000001101110110101001122121222111121212111222212121112122211222112112212211112111212212221121211111111111111111111", "positions_angstrom": [[4.548, 9.423, 6.117], [9.954, 3.502, 9.135], [1.286, 8.733, 8.726], [0.527, 2.41, 9.653], [4.685, 4.441, 14.574], [3.374, 0.724, 10.204], [8.358, 1.677, 8.288], [8.595, 7.397, 7.581], [8.01, 4.345, 7.393], [5.154, 6.803, 9.858], [7.079, 8.586, 5.628], [10.365, 1.289, 10.636], [4.397, 6.359, 8.504], [4.321, 5.8, 7.008], [3.83, 8.053, 12.169], [3.22, 0.413, 11.767], [6.266, 7.987, 9.653], [0.426, 8.462, 14.23], [8.978, 4.05, 13.755], [0.946, 1.65, 8.27], [9.369, 7.241, 9.013], [2.76, 8.645, 8.039], [5.865, 1.283, 9.502], [3.089, 4.564, 14.36], [8.089, 6.135, 5.402], [7.242, 4.876, 6.048], [7.14, 10.021, 11.202], [4.362, 1.866, 9.571], [1.664, 10.502, 12.259], [6.336, 0.711, 5.146], [3.924, 7.428, 10.704], [5.895, 5.627, 10.648], [6.229, 2.314, 7.185], [4.953, 7.357, 13.107], [2.785, 4.337, 12.746], [0.662, 1.818, 6.659], [0.393, 9.435, 6.052], [3.767, 2.085, 8.12], [6.037, 2.273, 5.587], [2.039, 2.406, 6.083], [8.977, 3.139, 7.857], [6.831, 1.205, 8.186], [0.283, 10.358, 11.25], [0.237, 0.528, 5.753], [6.647, 10.227, 7.565], [4.456, 2.57, 5.447], [3.451, 2.866, 6.702], [7.408, 8.549, 10.666], [1.895, 8.942, 5.61], [2.964, 3.194, 11.61], [9.952, 2.892, 6.574], [6.951, 3.549, 5.076], [3.434, 4.455, 6.984], [9.718, 8.455, 5.458], [8.378, 7.651, 5.994], [4.232, 3.17, 10.566], [1.665, 3.096, 10.616], [3.227, 8.516, 6.465], [8.847, 8.505, 9.92], [10.111, 2.898, 13.771], [3.295, 1.847, 12.526], [3.613, 6.975, 6.138], [6.959, 6.519, 14.501], [7.428, 7.584, 12.049], [6.135, 9.835, 6.067], [7.339, 3.33, 10.066], [0.512, 7.299, 8.903], [1.016, 0.454, 14.934], [0.296, 9.447, 7.665], [5.799, 5.492, 6.442], [6.512, 7.629, 13.4], [1.081, 9.487, 10.139], [1.703, -0.202, 20.952], [5.538, 8.552, 20.473], [1.554, 6.937, 18.87], [0.334, -0.198, 22.425], [6.764, 8.609, 16.745], [9.54, 1.547, 22.052], [1.702, 6.798, 20.951], [9.54, 8.546, 22.055], [4.167, 9.686, 12.136], [7.21, 1.547, 13.009], [3.409, 4.898, 17.173], [9.413, 6.889, 18.539], [5.583, 6.801, 22.431], [10.018, 9.723, 15.543], [8.395, -0.203, 22.48], [5.165, 4.838, 18.332], [2.815, 1.548, 20.668], [10.335, 4.938, 18.391], [6.395, -0.258, 18.871], [8.434, 0.063, 14.842], [0.335, 6.801, 22.426], [8.394, 3.298, 22.479], [4.287, 8.546, 22.056], [6.951, 6.798, 20.957], [6.23, 5.373, 16.719], [0.288, 5.054, 20.468], [2.746, 6.785, 17.274], [8.063, 1.548, 20.669], [7.219, 1.609, 16.77], [10.181, 2.284, 16.364], [6.596, -0.209, 15.703], [1.702, 3.298, 20.951], [5.494, 8.407, 18.405], [8.394, 6.797, 22.482], [5.583, -0.2, 22.43], [8.064, 5.049, 20.668], [6.796, 6.867, 18.791], [5.806, 1.614, 18.273], [8.065, 8.547, 20.669], [5.583, 3.3, 22.431], [4.287, 5.047, 22.057], [4.876, 0.465, 16.652], [9.431, 3.033, 18.559], [4.288, 1.547, 22.058], [7.928, 6.718, 17.07], [9.766, 5.444, 14.068], [0.288, 8.552, 20.468], [5.537, 5.053, 20.474], [1.472, 3.446, 18.622], [0.334, 3.299, 22.424], [3.142, 3.299, 22.479], [9.403, 7.75, 16.081], [1.437, -0.274, 18.878], [0.358, 1.538, 18.238], [4.278, 2.89, 18.062], [6.952, -0.203, 20.958], [3.854, 8.6, 17.257], [8.779, 4.899, 17.033], [6.654, 3.378, 18.83], [3.143, -0.202, 22.48], [0.436, 6.606, 15.022], [0.288, 1.553, 20.466], [2.816, 8.548, 20.665], [9.81, -0.286, 17.532], [9.539, 5.048, 22.053], [6.951, 3.298, 20.957], [5.536, 1.553, 20.473], [2.885, -0.296, 16.451], [1.405, 8.525, 16.685], [3.142, 6.798, 22.478], [0.207, 8.523, 18.386], [2.815, 5.048, 20.667], [0.742, 2.252, 14.948], [2.438, 6.004, 14.853], [1.849, 9.304, 13.65], [6.624, 9.192, 13.948], [2.363, 7.915, 12.728], [2.24, 3.36, 15.243], [8.482, 3.029, 16.774], [2.122, 1.533, 17.098], [4.285, 6.675, 18.643], [7.383, 2.55, 11.609], [7.765, 3.828, 14.905], [2.714, 3.239, 17.228], [8.143, 4.205, 12.354], [7.936, 10.38, 12.818], [0.838, 5.705, 16.806], [7.608, 5.058, 10.586], [3.221, 9.697, 14.666], [8.925, 5.934, 9.803], [6.296, 4.939, 14.995], [9.686, 9.933, 12.323]]}, "run_times": ["melt and quench of 2 cells with the learned potential PET-MAD, 64 runs (164 atoms): 2,013 to 5,082 s each on 4 vCPUs (AMD EPYC, Intel Xeon).", "r²SCAN relaxation, 128 runs (164 atoms): 107 to 628 s each on 16 vCPUs (AMD EPYC, Intel Xeon).", "HSE06 single point, 4 runs (164 atoms): 346 to 918 s each on 16 vCPUs (AMD EPYC, Intel Xeon)."]}